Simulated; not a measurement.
{"formula": "YTe3", "space_group": "Cmcm", "property": "band gap", "method": {"name": "HSE06, without phonons or spin–orbit coupling, but for the values that name the coupling", "program": "dft", "known_error": "In our tests HSE06 closed several narrow gaps, of up to 0.3 eV, and an optical one of 0.75 eV. A zero can also be false where the real crystal has a lower symmetry."}, "notes": ["The calculation keeps the crystal's symmetry, so it could miss a gap that needs orbitals or charges to order, or atoms to pair."], "structure": {"cell": {"a": 4.272, "b": 25.743, "c": 4.363}, "sites": [["Y", "4c", 0, 0.1702, 0.25], ["Te", "4c", 0, 0.2942, 0.25], ["Te", "4c", 0, 0.5726, 0.25], ["Te", "4c", 0, 0.9272, 0.25]], "relaxed_in": "r²SCAN+rVV10", "starting_structure": "a calculated one from the Materials Project"}, "values": {"band_gap_eV": 0.0, "band_gap_with_spin_orbit_eV": 0.0}, "ground_state": {"method": "r²SCAN+rVV10", "program": "dft", "energy_above_hull_meV_per_atom": 0, "band_gap_eV": 0.0, "band_gap_with_spin_orbit_eV": 0.0, "magnetic_order": "none"}, "notes_on_the_results": {"notes": ["When HSE06 is made self-consistent with spin–orbit coupling, there is still no gap."]}, "run_times": {"this_property": ["HSE06 single point with band energies (8 atoms, 100 k-points, bands at 7 k-points): 1.9 min on 16 vCPUs (AMD EPYC).", "r²SCAN+SOC single point with band energies (8 atoms, 120 k-points, with a search for the band edges): 5.0 min on 16 vCPUs (AMD EPYC).", "HSE06+SOC single point with band energies (8 atoms, 100 k-points, bands at 3 k-points): 8.1 min on 32 vCPUs (AMD EPYC).", "r²SCAN single point, 2 runs (8 atoms): 4 s (60 k-points) and 15 s (480 k-points) on 4 vCPUs (AMD EPYC).", "r²SCAN single point with band energies (8 atoms, 243 k-points, bands at 177 k-points): 12 s on 16 vCPUs (AMD EPYC).", "Together these used 6.2 vCPU-hours."]}}